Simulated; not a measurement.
{"formula": "LaMg2Pd4Zn", "space_group": "R-3m", "property": "electric field gradients and quadrupole couplings", "method": {"name": "r²SCAN", "program": "our DFT code", "known_error": "In our tests on 74 crystals, 83 quadrupole couplings of various elements lay typically 10% from the measured ones, and within 25% four times in five, though small ones can be far off."}, "notes": ["The gradients are for atoms at rest. Vzz is the tensor's principal value of largest size. A coupling is the size of eQVzz/h, for the isotope's tabulated quadrupole moment Q (Stone, IAEA, INDC(NDS)-0833, 2021). A site's number counts its element's sites in the structure's order."], "caution": "Some of these results are doubtful; see the notes after them.", "structure": {"cell": {"a": 4.384, "c": 26.432}, "sites": [["La", "3a", 0, 0, 0], ["Mg", "6c", 0, 0, 0.2339], ["Pd", "6c", 0, 0, 0.1321], ["Pd", "6c", 0, 0, 0.4028], ["Zn", "3b", 0, 0, 0.5]], "relaxed_in": "r²SCAN", "starting_structure": "a calculated one from the Alexandria database"}, "values": {"sites": {"La": {"Vzz_1e21_V_per_m2": -10.4, "asymmetry": 0.0, "Vzz_axis": "along c (towards a neighbouring Pd)", "isotope": "139La", "quadrupole_coupling_size_MHz": 51.9, "highest_NQR_line_MHz": 11.1}, "Mg": {"Vzz_1e21_V_per_m2": 1.12, "asymmetry": 0.0, "isotope": "25Mg", "quadrupole_coupling_size_MHz": 5.39, "highest_NQR_line_MHz": 1.62}, "Pd1": {"Vzz_1e21_V_per_m2": 1.47, "asymmetry": 0.0, "isotope": "105Pd", "quadrupole_coupling_size_MHz": 23.4, "highest_NQR_line_MHz": 7.03}, "Pd2": {"Vzz_1e21_V_per_m2": -0.48, "asymmetry": 0.0, "isotope": "105Pd", "quadrupole_coupling_size_MHz": 7.72, "highest_NQR_line_MHz": 2.32}, "Zn": {"Vzz_1e21_V_per_m2": -0.41, "asymmetry": 0.0, "isotope": "67Zn", "quadrupole_coupling_size_MHz": 1.21, "highest_NQR_line_MHz": 0.363}}}, "ground_state": {"method": "r²SCAN", "program": "our DFT code", "energy_above_hull_meV_per_atom": 92, "magnetic_order": "none"}, "notes_on_the_results": {"notes": ["The gradient at Pd1 and Pd2 is what is left of large parts that cancel. In our repeats of gradients over 0.3 × 10²¹ V/m² that passed our other checks, our DFT code's and VASP's sizes differed by over a quarter at 3 of 36 sites of Pd and 12 of 55 of Pt.", "At Mg, Pd1, Pd2 and Zn, a coarser mesh of k-points may change the gradient by up to a quarter, or by 0.04 × 10²¹ V/m² where it is small."]}, "run_times": {"this_property": ["Our DFT code, r²SCAN single point with electric field gradients (8 atoms, 3,200 k-points): 17 s on 16 vCPUs (AMD EPYC).", "Our DFT code, r²SCAN single point with electric field gradients (8 atoms, 1,350 k-points): 62 s on 4 vCPUs (Intel Xeon).", "Together these used 8.7 vCPU-minutes."]}}